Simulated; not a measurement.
{"formula": "Y2O2(SeO4)", "space_group": "I4_1/acd", "property": "relaxed structure and formation energy", "method": {"name": "r²SCAN", "program": "dft", "known_error": "On oxides and halides in our tests, it missed measured formation enthalpies by 0.07 eV per atom and volumes by 1% on average. Its competing phases and elements may have used any of our builds. Put on one zero, their energies agreed within 0.13 meV per atom in nine of ten, but about one magnetic run in fifty ended in another state."}, "notes": ["A learned potential took the relaxation's first steps, and DFT finished it. No distortion of lower symmetry was looked for, except any that an order of spins or orbitals brings, so the crystal may be unstable against one.", "The hull is built from a list of measured and predicted phases of these elements, in the same method. Most of those were relaxed by a learned potential and then loosely by DFT, which in a few left the potential's cell as it was.", "In our tests the cohesive energies of 22 transition metals missed by 0.4 eV per atom on average, and a compound carries its elements' errors in proportion.", "A label such as O1 counts that element's sites, in the structure's order.", "The formation energy is relative to hcp Y (ferromagnetic in r²SCAN, unlike the real metal; the moments lower that metal by about 40 meV per Y atom), trigonal Se and O₂ molecules.", "Our list of phases has no other structure of this formula, so none was compared.", "The gap in r²SCAN is typically 20 to 30% too narrow, by our tests."], "values": {"formation_energy_eV_per_atom": -2.561, "energy_above_hull_meV_per_atom": 0, "cohesive_energy_eV_per_atom": 5.65, "band_gap_eV": 3.58, "gap_is_direct": false, "least_direct_gap_eV": 3.63, "density_g_per_cm3": 5.16, "volume_Å3_per_atom": 12.61, "magnetic_order": "none", "dimensions_of_bonding": 3, "is_polar": false, "nearest_neighbours_Å": {"Se–O": 1.66, "Y–O": 2.22}, "neighbours": {"Y": "8 O (4 at 2.22 to 2.28 and 4 at 2.57 to 2.58 Å)", "Se": "4 O at 1.66 Å [SeO₄ tetrahedron, angles 99 to 115°]", "O1": "4 Y (2 at 2.22 and 2 at 2.28 Å)", "O2": "1 Se at 1.66 Å and 2 Y at 2.57 and 2.58 Å"}, "shortest_distances_of_other_pairs_Å": {"Y–Y": 3.55}, "lowest_mixture_of_other_formulas": [{"formula": "Y6SeO12", "space_group": "R-3", "share_of_atoms": 0.528, "formation_energy_eV_per_atom": -3.243, "structure_is_by_analogy": true}, {"formula": "Y2(SeO4)3", "space_group": "Pbcn", "share_of_atoms": 0.472, "formation_energy_eV_per_atom": -1.723, "structure_is_from": "the Materials Project"}], "energy_above_that_mixture_meV_per_atom": -36}, "structure": {"origin_choice": 2, "cell": {"a": 5.54, "c": 29.59}, "sites": [["Y", "16d", 0, 0.25, 0.0375], ["Se", "8a", 0, 0.25, 0.375], ["O", "16e", 0.2403, 0, 0.25], ["O", "32g", 0.1598, 0.0877, 0.8387]], "relaxed_in": "r²SCAN", "before_relaxation": {"source": "a guess, made by putting other elements into another crystal's structure, and relaxing or resizing it with learned potentials", "space_group": "I4_1/acd", "origin_choice": 2, "cell": {"a": 5.542, "c": 29.542}, "sites": [["Y", "16d", 0, 0.25, 0.0378], ["Se", "8a", 0, 0.25, 0.375], ["O", "16e", 0.2397, 0, 0.25], ["O", "32g", 0.1604, 0.0875, 0.8387]]}}, "notes_on_the_results": {"notes": ["Through its 8 O, Y shares edges with 8 Y, and corners with 4 Se. Through its 4 O, Se shares corners with 8 Y.", "The relaxed crystal is itself among the listed phases, one built by analogy with a form of Pr₂MoO₆.", "No moments survive from a start with parallel spins.", "The band gap is indirect, from a point near k = (0.46, 0, 0.17) to Γ. The least direct gap lies at Γ. Here k is in the reciprocal axes of the conventional cell."]}, "run_times": {"relaxation_and_ground_state": ["The learned potential PET-MAD, first guess at the structure, which DFT may not use (36 atoms): 17 s on 4 vCPUs (AMD EPYC).", "r²SCAN single point (36 atoms, 25 k-points, spin-polarised): 29 s on 4 vCPUs (AMD EPYC).", "r²SCAN single point (36 atoms, 100 k-points): 11 s on 16 vCPUs (AMD EPYC).", "r²SCAN relaxation (36 atoms, 25 k-points, 5 steps): 13 s on 16 vCPUs (AMD EPYC).", "r²SCAN single point with band energies, 2 runs (36 atoms, 25 k-points): 9 s (bands at 10 k-points) and 14 s (bands at 30 k-points) on 16 vCPUs (AMD EPYC).", "Together these used 16 vCPU-minutes."]}}